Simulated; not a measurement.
{"material": "PbZrO₃/SrSn₀.₇₅Ti₀.₂₅O₃ on SrHfO₃(001)", "family": "junctions of perovskite oxides", "design": {"substrate": "SrHfO3", "face": "001", "first": "PbZrO3", "second": "SrSn0.75Ti0.25O3"}, "junction": "PbZrO₃/SrSn₀.₇₅Ti₀.₂₅O₃ on SrHfO₃(001)", "structure": "perovskite", "substrate": "SrHfO₃", "face": "(001)", "method": {"program": "dft", "version": "0.2.0 for most permittivities and relaxations of superlattices", "settings": "PAW at 520 eV. Each layer is relaxed in r²SCAN as a strained bulk crystal. Its band edges are those of a dielectric-dependent hybrid, which is PBE0 with its share of exact exchange set once to the inverse of the layer's electronic permittivity in r²SCAN. r²SCAN adds the shifts from a finer k-mesh and from spin–orbit coupling. The potentials at the atoms of an r²SCAN superlattice line up the two layers, whose middles are held while the interfaces relax, and the barriers are the mean of its two interfaces'."}, "check_against_measurements": {"summary": "The barrier for holes was compared with five measured junctions (Schafranek et al., 2011; Treske et al., 2015; Baniecki et al., 2017; Kim et al., 2019; Hoffmann et al., 2026), which are too few for a verdict. Two of the five are photoemission values that their authors think 0.3 and 0.4 eV too small, and two more junctions were left out since laboratories disagree. Its mean error was 0.58 eV in a value, more than the measured values' mean size of 0.34 eV, and 0.43 eV in a change between two junctions, which beats predicting no change (0.73 eV) only through one of the five. Two barriers calculated as 1.1 eV were measured as 0.16 and 0.30 eV, and one calculated as −0.54 eV as 0.15 eV. HSE06, which hadn't been chosen beforehand, did better on the same five, with 0.37 eV in a value and 0.16 eV in a change. The barrier for electrons did worse than predicting no change, with a mean error of 1.2 eV on six junctions, whose values were derived from valence offsets and gaps, or from tunnelling fits that their authors call underestimates (Kim et al., 2017 and 2019; Cho et al., 2021). Alloys and the gaps are unchecked.", "properties": {"barrier for holes": {"bar": "missed, with too few cases, an error in a change of 0.43 eV, against a bar of 0.35 and 0.73 for predicting no change, and an error in a value of 0.58 eV, against a bar of 0.17", "least_change_taken_as_resolved": "0.75 eV"}}, "failed": {"barrier for electrons": "an error in a change of 0.83 eV, against a bar of 0.13 and 0.27 for predicting no change"}}, "warnings": "An alloy is one small ordered cell, the interfaces are undoped, and the atoms don't vibrate. Whether a layer could be grown, or would relax its strain, separate or take another structure, is untested. Each bulk layer keeps a centre of inversion, so a ferroelectric is calculated unpolarised. The superlattice's free planes can polarise. In five junctions with a titanate, barring their moves in the plane changed the r²SCAN line-up by up to 0.05 eV. Relaxed in the DFT code's r²SCAN, eleven alloys' lattice constants lay from 0.1% below to 0.8% above the interpolated ones, so an alloy's strains can be out by that much. Two B cations in equal amounts are in rock-salt order, whose gap may be far from a random alloy's. The layers share an AO plane at one interface and a BO₂ plane at the other, and the barriers are the mean of the two. Those planes leave no charge even where the cations' valences differ, so any electron gas is left out.", "definitions": "The barrier for electrons is the second layer's conduction edge less the first's, and that for holes is the first's valence edge less the second's. Of the four methods, the last is the result, and the only one that the check against measurements speaks of. The substrate only sets the lattice in the plane. Strain is positive under tension, against a lattice that in an alloy is interpolated linearly between calculated ones.", "barriers_from_the_first_layer_into_the_second_eV": {"r²SCAN": {"electrons": -0.428, "holes": 0.537}, "HSE06": {"electrons": -0.379, "holes": 0.875}, "dielectric-dependent hybrid": {"electrons": -0.213, "holes": 1.163}, "that hybrid with spin–orbit coupling": {"electrons": 0.171, "holes": 1.157}}, "calculated_alignment": "straddling (type I)", "layers": [{"material": "PbZrO₃", "is_an_ordered_model_of_an_alloy": false, "strains_along_the_cell_vectors_in_the_plane_percent": [-1.13, -1.13], "principal_strains_in_the_plane_percent": [-1.13, -1.13], "strain_along_the_growth_percent": 1.01, "mean_bonds_A": {"Zr–O": 2.101}, "mean_B_O_B_angles_degrees": {"in the plane": 155.7, "across the plane": 159.3}, "electronic_permittivity_r2scan": 5.94, "share_of_exact_exchange": 0.168, "orbitals_of_the_edges_r2scan": {"valence": {"O 2p": 0.761, "Pb 6s": 0.231}, "conduction": {"O 2s": 0.146, "O 2p": 0.092, "Zr 4s": 0.011, "Zr 5s": 0.013, "Zr 4d": 0.056, "Pb 6p": 0.681}}, "gap_eV": {"r²SCAN": 3.2, "HSE06": 3.773, "dielectric-dependent hybrid": 3.894, "that hybrid with spin–orbit coupling": 3.52}, "structure_before_relaxing_A": {"symbols": ["O", "O", "O", "O", "O", "O", "O", "O", "O", "O", "O", "O", "Zr", "Zr", "Zr", "Zr", "Pb", "Pb", "Pb", "Pb"], "cell": [[5.78, 0.0, 0.0], [0.0, 5.78, 0.0], [0.0, 0.0, 8.32351]], "positions": [[1.3005, 1.5895, -0.2081], [4.1905, 1.3005, 0.2081], [1.5895, 4.4795, -0.2081], [4.4795, 4.1905, 0.2081], [0.288983, 0.0, 2.080878], [2.601017, 2.89, 2.080878], [1.3005, 1.5895, 4.369855], [4.1905, 1.3005, 3.953655], [1.5895, 4.4795, 4.369855], [4.4795, 4.1905, 3.953655], [-0.288983, 0.0, 6.242633], [3.178983, 2.89, 6.242633], [0.0, 0.0, 0.0], [2.89, 2.89, 0.0], [0.0, 0.0, 4.161755], [2.89, 2.89, 4.161755], [2.89, 0.0, 2.080878], [0.0, 2.89, 2.080878], [2.89, 0.0, 6.242633], [0.0, 2.89, 6.242633]]}, "structure_after_relaxing_A": {"symbols": ["O", "O", "O", "O", "O", "O", "O", "O", "O", "O", "O", "O", "Zr", "Zr", "Zr", "Zr", "Pb", "Pb", "Pb", "Pb"], "cell": [[5.78, 0.0, 0.0], [0.0, 5.78, 0.0], [0.0, 0.0, 8.350749]], "positions": [[1.19954, 1.688575, 8.078423], [4.08954, 1.201425, 0.272326], [1.69046, 4.578575, 8.078423], [4.58046, 4.091425, 0.272326], [0.377329, 0.053523, 2.087687], [2.512671, 2.943523, 2.087687], [1.19954, 1.688575, 4.4477], [4.08954, 1.201425, 3.903049], [1.69046, 4.578575, 4.4477], [4.58046, 4.091425, 3.903049], [5.402671, -0.053523, 6.263062], [3.267329, 2.836477, 6.263062], [0.0, 0.0, -0.0], [2.89, 2.89, -0.0], [0.0, 0.0, 4.175374], [2.89, 2.89, 4.175374], [2.895249, -0.097059, 2.087687], [-0.005249, 2.792941, 2.087687], [2.884751, 0.097059, 6.263062], [0.005249, 2.987059, 6.263062]]}}, {"material": "SrSn₀.₇₅Ti₀.₂₅O₃", "is_an_ordered_model_of_an_alloy": true, "strains_along_the_cell_vectors_in_the_plane_percent": [1.89, 1.89], "principal_strains_in_the_plane_percent": [1.89, 1.89], "strain_along_the_growth_percent": -1.28, "mean_bonds_A": {"Sn–O": 2.068, "Ti–O": 1.993}, "mean_B_O_B_angles_degrees": {"in the plane": 163.0, "across the plane": 159.3}, "electronic_permittivity_r2scan": 4.29, "share_of_exact_exchange": 0.233, "orbitals_of_the_edges_r2scan": {"valence": {"O 2p": 0.993}, "conduction": {"O 2s": 0.199, "O 2p": 0.196, "Sn 5s": 0.397, "Ti 4s": 0.017, "Ti 3d": 0.101, "Sr 4s": 0.006, "Sr 5s": 0.081}}, "gap_eV": {"r²SCAN": 3.309, "HSE06": 4.269, "dielectric-dependent hybrid": 4.844, "that hybrid with spin–orbit coupling": 4.848}, "structure_before_relaxing_A": {"symbols": ["O", "O", "O", "O", "O", "O", "O", "O", "O", "O", "O", "O", "Sn", "Sn", "Sn", "Ti", "Sr", "Sr", "Sr", "Sr"], "cell": [[5.78, 0.0, 0.0], [0.0, 5.78, 0.0], [0.0, 0.0, 7.933554]], "positions": [[1.3005, 1.5895, -0.198335], [4.1905, 1.3005, 0.198335], [1.5895, 4.4795, -0.198335], [4.4795, 4.1905, 0.198335], [0.289006, 0.0, 1.983388], [2.600994, 2.89, 1.983388], [1.3005, 1.5895, 4.165112], [4.1905, 1.3005, 3.768442], [1.5895, 4.4795, 4.165112], [4.4795, 4.1905, 3.768442], [-0.289006, 0.0, 5.950165], [3.179006, 2.89, 5.950165], [0.0, 0.0, 0.0], [2.89, 2.89, 0.0], [0.0, 0.0, 3.966777], [2.89, 2.89, 3.966777], [2.89, 0.0, 1.983388], [0.0, 2.89, 1.983388], [2.89, 0.0, 5.950165], [0.0, 2.89, 5.950165]]}, "structure_after_relaxing_A": {"symbols": ["O", "O", "O", "O", "O", "O", "O", "O", "O", "O", "O", "O", "Sn", "Sn", "Sn", "Ti", "Sr", "Sr", "Sr", "Sr"], "cell": [[5.78, 0.0, 0.0], [0.0, 5.78, 0.0], [-0.00105, -0.028322, 7.92058]], "positions": [[1.268744, 1.591994, 7.639612], [4.158876, 1.270395, 0.251139], [1.620074, 4.481283, 7.669441], [4.510206, 4.159685, 0.280968], [0.385859, 0.072016, 1.985731], [2.561748, 2.910622, 2.037452], [1.41686, 1.522098, 4.201507], [4.244146, 1.403952, 3.737944], [1.534804, 4.347727, 4.182636], [4.36209, 4.22958, 3.719073], [5.39309, -0.100338, 5.934849], [3.217201, 2.841056, 5.883128], [-0.0, 0.0, -0.0], [2.89, 2.89, -0.0], [-0.000525, -0.014161, 3.96029], [2.889475, 2.875839, 3.96029], [2.914391, -0.108686, 2.023551], [-0.009836, 2.785774, 2.02813], [2.864558, 0.080365, 5.897029], [0.008785, 2.965905, 5.89245]]}}], "superlattice": {"thicknesses_A": {"PbZrO₃": 23.0, "SrSn₀.₇₅Ti₀.₂₅O₃": 25.7}, "atoms_held": [1, 3, 6, 8, 11, 14, 17, 20, 23, 26, 29, 31, 34, 36, 39, 42, 45, 48, 51, 53, 56, 59, 63, 66, 70, 73, 76, 79, 82, 85, 89, 92, 95, 98, 102, 105, 108, 111, 115, 118], "structure_before_relaxing_A": {"symbols": ["O", "O", "O", "O", "O", "O", "O", "O", "O", "O", "O", "O", "O", "O", "O", "O", "O", "O", "O", "O", "O", "O", "O", "O", "O", "O", "O", "O", "O", "O", "O", "O", "O", "Zr", "Zr", "Zr", "Zr", "Zr", "Zr", "Zr", "Zr", "Zr", "Zr", "Zr", "Pb", "Pb", "Pb", "Pb", "Pb", "Pb", "Pb", "Pb", "Pb", "Pb", "Pb", "O", "O", "O", "O", "O", "O", "O", "O", "O", "O", "O", "O", "O", "O", "O", "O", "O", "O", "O", "O", "O", "O", "O", "O", "O", "O", "O", "O", "O", "O", "O", "O", "O", "O", "O", "O", "O", "O", "O", "Sn", "Sn", "Sn", "Sn", "Sn", "Sn", "Sn", "Sn", "Sn", "Sn", "Ti", "Ti", "Ti", "Sr", "Sr", "Sr", "Sr", "Sr", "Sr", "Sr", "Sr", "Sr", "Sr", "Sr", "Sr", "Sr"], "cell": [[5.78, 0.0, 0.0], [0.0, 5.78, 0.0], [-0.003412, -0.092046, 48.706445]], "positions": [[1.196128, 1.596529, 48.434119], [1.19954, 1.688575, 8.078423], [1.19954, 1.688575, 16.429172], [4.08954, 1.201425, 8.623075], [4.08954, 1.201425, 16.973824], [1.687048, 4.486528, 48.434119], [1.69046, 4.578575, 8.078423], [1.69046, 4.578575, 16.429172], [4.58046, 4.091425, 8.623075], [4.58046, 4.091425, 16.973824], [0.377329, 0.053523, 2.087687], [0.377329, 0.053523, 10.438436], [0.377329, 0.053523, 18.789185], [2.512671, 2.943523, 2.087687], [2.512671, 2.943523, 10.438436], [2.512671, 2.943523, 18.789185], [1.19954, 1.688575, 4.4477], [1.19954, 1.688575, 12.798449], [1.19954, 1.688575, 21.149198], [4.08954, 1.201425, 3.903049], [4.08954, 1.201425, 12.253798], [4.08954, 1.201425, 20.604547], [1.69046, 4.578575, 4.4477], [1.69046, 4.578575, 12.798449], [1.69046, 4.578575, 21.149198], [4.58046, 4.091425, 3.903049], [4.58046, 4.091425, 12.253798], [4.58046, 4.091425, 20.604547], [5.402671, 5.726477, 6.263062], [5.402671, 5.726477, 14.613811], [3.267329, 2.836477, 6.263062], [3.267329, 2.836477, 14.613811], [3.267329, 2.836477, 22.96456], [-0.0, 0.0, 0.0], [-0.0, 0.0, 8.350749], [-0.0, 0.0, 16.701498], [2.89, 2.89, 8.350749], [2.89, 2.89, 16.701498], [-0.0, 0.0, 4.175374], [-0.0, 0.0, 12.526123], [-0.0, 0.0, 20.876872], [2.89, 2.89, 4.175374], [2.89, 2.89, 12.526123], [2.89, 2.89, 20.876872], [2.895249, 5.682941, 2.087687], [2.895249, 5.682941, 10.438436], [2.895249, 5.682941, 18.789185], [5.774751, 2.792941, 2.087687], [5.774751, 2.792941, 10.438436], [5.774751, 2.792941, 18.789185], [2.884751, 0.097059, 6.263062], [2.884751, 0.097059, 14.613811], [0.005249, 2.987059, 6.263062], [0.005249, 2.987059, 14.613811], [0.005249, 2.987059, 22.96456], [1.269532, 1.613235, 24.663737], [1.268482, 1.584913, 32.584317], [1.267432, 1.556591, 40.504897], [4.158614, 1.263314, 25.195844], [4.157564, 1.234992, 33.116424], [4.156514, 1.20667, 41.037004], [4.158876, 1.270395, 0.251139], [1.620862, 4.502524, 24.693566], [1.619812, 4.474202, 32.614146], [1.618762, 4.44588, 40.534726], [4.509944, 4.152604, 25.225673], [4.508894, 4.124282, 33.146253], [4.507844, 4.09596, 41.066833], [4.510206, 4.159685, 0.280968], [0.385597, 0.064935, 26.930436], [0.384547, 0.036613, 34.851016], [0.383497, 0.008291, 42.771596], [2.561486, 2.903541, 26.982157], [2.560436, 2.875219, 34.902737], [2.559386, 2.846897, 42.823317], [1.416598, 1.515017, 29.146212], [1.415548, 1.486695, 37.066792], [1.414498, 1.458373, 44.987372], [4.243884, 1.396871, 28.682649], [4.242834, 1.368549, 36.603229], [4.241784, 1.340227, 44.523809], [1.534542, 4.340646, 29.127341], [1.533492, 4.312324, 37.047921], [1.532442, 4.284002, 44.968501], [4.361828, 4.222499, 28.663778], [4.360778, 4.194177, 36.584358], [4.359728, 4.165855, 44.504938], [5.393878, 5.700903, 22.958974], [5.392828, 5.672581, 30.879554], [5.391778, 5.644259, 38.800134], [5.390728, 5.615937, 46.720714], [3.216939, 2.833975, 30.827833], [3.215889, 2.805653, 38.748413], [3.214839, 2.777331, 46.668993], [-0.000262, -0.007081, 24.944705], [-0.001312, -0.035403, 32.865285], [-0.002362, -0.063725, 40.785865], [2.889738, 2.882919, 24.944705], [2.888688, 2.854597, 32.865285], [2.887638, 2.826275, 40.785865], [2.89, 2.89, 0.0], [-0.000787, -0.021242, 28.904995], [-0.001837, -0.049564, 36.825575], [-0.002887, -0.077886, 44.746155], [2.889213, 2.868758, 28.904995], [2.888163, 2.840436, 36.825575], [2.887113, 2.812114, 44.746155], [2.914129, 5.664233, 26.968256], [2.913079, 5.635911, 34.888836], [2.912029, 5.607589, 42.809416], [5.769902, 2.778693, 26.972835], [5.768852, 2.750371, 34.893415], [5.767802, 2.722049, 42.813995], [2.865346, 0.101606, 22.921154], [2.864296, 0.073284, 30.841734], [2.863246, 0.044962, 38.762314], [2.862196, 0.01664, 46.682894], [0.008523, 2.958824, 30.837155], [0.007473, 2.930502, 38.757735], [0.006423, 2.90218, 46.678315]]}, "structure_after_relaxing_A": {"symbols": ["O", "O", "O", "O", "O", "O", "O", "O", "O", "O", "O", "O", "O", "O", "O", "O", "O", "O", "O", "O", "O", "O", "O", "O", "O", "O", "O", "O", "O", "O", "O", "O", "O", "Zr", "Zr", "Zr", "Zr", "Zr", "Zr", "Zr", "Zr", "Zr", "Zr", "Zr", "Pb", "Pb", "Pb", "Pb", "Pb", "Pb", "Pb", "Pb", "Pb", "Pb", "Pb", "O", "O", "O", "O", "O", "O", "O", "O", "O", "O", "O", "O", "O", "O", "O", "O", "O", "O", "O", "O", "O", "O", "O", "O", "O", "O", "O", "O", "O", "O", "O", "O", "O", "O", "O", "O", "O", "O", "O", "Sn", "Sn", "Sn", "Sn", "Sn", "Sn", "Sn", "Sn", "Sn", "Sn", "Ti", "Ti", "Ti", "Sr", "Sr", "Sr", "Sr", "Sr", "Sr", "Sr", "Sr", "Sr", "Sr", "Sr", "Sr", "Sr"], "cell": [[5.78, 0.0, 0.0], [0.0, 5.78, 0.0], [-0.003412, -0.092046, 48.706445]], "positions": [[1.320521, 1.492844, 48.421368], [1.19954, 1.688575, 8.078423], [1.205824, 1.681643, 16.413864], [4.08954, 1.201425, 8.623075], [4.09175, 1.199901, 16.962375], [1.587652, 4.364639, 48.432882], [1.69046, 4.578575, 8.078423], [1.681721, 4.566566, 16.434341], [4.58046, 4.091425, 8.623075], [4.587837, 4.0847, 16.970454], [0.277922, -0.130924, 2.10949], [0.377329, 0.053523, 10.438436], [0.358787, 0.091351, 18.78552], [2.606688, 2.756626, 2.071063], [2.512671, 2.943523, 10.438436], [2.520238, 2.82723, 18.785759], [1.235638, 1.64679, 4.450288], [1.19954, 1.688575, 12.798449], [1.240725, 1.646876, 21.180369], [4.06924, 1.172138, 3.951759], [4.08954, 1.201425, 12.253798], [4.074915, 1.178981, 20.647154], [1.650127, 4.533345, 4.457607], [1.69046, 4.578575, 12.798449], [1.690898, 4.571262, 21.140349], [4.594729, 4.063017, 3.952569], [4.58046, 4.091425, 12.253798], [4.583487, 4.085337, 20.583393], [5.391023, 5.690949, 6.270913], [5.402671, 5.726477, 14.613811], [3.269309, 2.803406, 6.259549], [3.267329, 2.836477, 14.613811], [3.238959, 2.821743, 22.943085], [0.029879, 0.032043, 0.0298], [0.0, 0.0, 8.350749], [0.004006, 0.001204, 16.697114], [2.89, 2.89, 8.350749], [2.891737, 2.903884, 16.699155], [0.00233, 0.041014, 4.19864], [-0.0, -0.0, 12.526123], [0.00664, -0.012236, 20.86979], [2.884883, 2.931621, 4.177075], [2.89, 2.89, 12.526123], [2.894942, 2.915863, 20.868039], [2.934779, 5.98372, 2.065495], [2.895249, 5.682941, 10.438436], [2.912961, 5.806445, 18.806706], [5.73306, 3.091964, 2.068731], [5.774751, 2.792941, 10.438436], [5.778607, 2.793407, 18.77026], [2.887607, 0.154507, 6.26059], [2.884751, 0.097059, 14.613811], [-0.001516, 3.042621, 6.261657], [0.005249, 2.987059, 14.613811], [0.062, 2.93167, 22.95849], [1.283209, 1.603423, 24.671149], [1.268482, 1.584913, 32.584317], [1.267958, 1.556041, 40.501015], [4.164439, 1.274081, 25.237829], [4.157564, 1.234992, 33.116424], [4.157648, 1.205375, 41.034174], [4.12725, 1.259176, 0.206579], [1.626824, 4.510677, 24.703366], [1.619812, 4.474202, 32.614146], [1.619652, 4.445373, 40.530952], [4.482561, 4.185794, 25.291258], [4.508894, 4.124282, 33.146253], [4.509816, 4.095219, 41.063601], [4.514015, 4.122407, 0.229351], [0.391729, 0.073735, 26.928752], [0.384547, 0.036613, 34.851016], [0.389185, 0.010024, 42.765464], [2.548853, 2.898636, 26.992907], [2.560436, 2.875219, 34.902737], [2.558144, 2.850359, 42.816722], [1.417351, 1.513682, 29.153938], [1.415548, 1.486695, 37.066792], [1.417499, 1.460789, 44.982835], [4.244615, 1.397976, 28.690605], [4.242834, 1.368549, 36.603229], [4.239171, 1.335401, 44.510683], [1.534575, 4.340594, 29.133185], [1.533492, 4.312324, 37.047921], [1.539748, 4.287419, 44.965641], [4.361334, 4.220853, 28.669631], [4.360778, 4.194177, 36.584358], [4.367715, 4.159646, 44.497264], [5.403985, 5.753302, 22.933661], [5.39274, 5.671027, 30.880055], [5.391778, 5.644259, 38.800134], [5.420037, 5.634145, 46.709518], [3.217027, 2.8346, 30.831275], [3.215889, 2.805653, 38.748413], [3.227497, 2.775866, 46.656195], [-0.01757, -0.016304, 24.93717], [-0.001312, -0.035403, 32.865285], [-0.000911, -0.064425, 40.782371], [2.906944, 2.894578, 24.967469], [2.888688, 2.854597, 32.865285], [2.888436, 2.824954, 40.783893], [2.882229, 2.909733, 0.001351], [-0.000216, -0.021974, 28.90446], [-0.001837, -0.049564, 36.825575], [0.000276, -0.080137, 44.735884], [2.888021, 2.869855, 28.913103], [2.888163, 2.840436, 36.825575], [2.895485, 2.805867, 44.74201], [2.910715, 5.672291, 26.989237], [2.913079, 5.635911, 34.888836], [2.914234, 5.599504, 42.801308], [5.76849, 2.772711, 26.987565], [5.768852, 2.750371, 34.893415], [5.77159, 2.718861, 42.804858], [2.861189, 0.153815, 22.956801], [2.864955, 0.073842, 30.846439], [2.863246, 0.044962, 38.762314], [2.879295, 0.008839, 46.659758], [0.00744, 2.959159, 30.840681], [0.007473, 2.930502, 38.757735], [0.017446, 2.906418, 46.657987]]}}, "run_times": ["r²SCAN relaxation of a strained layer in the DFT code, 4 runs (20 atoms): 54 to 123 s each on 16 vCPUs (AMD EPYC, Intel Xeon).", "r²SCAN bands and permittivity of a strained layer in the DFT code, 2 runs (20 atoms): 115 to 158 s each on 16 vCPUs (Intel Xeon).", "r²SCAN, HSE06, dielectric-dependent hybrid and spin–orbit levels of a strained layer in the DFT code, 2 runs (20 atoms): 195 to 201 s each on 16 vCPUs (Intel Xeon).", "r²SCAN relaxation of the superlattice (120 atoms): 303 s on 16 vCPUs (Intel Xeon)."]}